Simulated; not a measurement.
{"material": "amorphous SiO₂/largely crystalline HfO₂ with an oxide layer of 50% Li and 50% Sr", "family": "dipole layers between amorphous silica and largely crystalline hafnia", "design": {"dopant": "Sr", "codopant": "Li", "share": 50}, "added_cations_1e14_per_cm2": {"Li": 3.63, "Sr": 3.63}, "method": "Learned potentials made this structure. NEP89 quenched the two films, and PET-MAD relaxed them, and then, with every mass set to 25 u, melted the middle of the stack at 5000 K, held it at 3200 K for 4.5 ps, cooled it to 1400 K in 9 ps and then to 100 K, and relaxed it. r²SCAN at 500 eV (PAW, Γ point, dipole correction) then relaxed it for up to 12 steps, towards 0.12 eV/Å. Atoms tagged 0 stayed where the potentials put them, and those tagged 2 moved as one body. The undoped stacks' and crystalline oxides' values were calculated beforehand in the DFT code, with the same PAW files. A threshold shift is the vacuum step of a blank, which is the same stack with a layer of HfO₂, less this stack's.", "check_against_measurements": "This method missed its check: for six elements, differences between mean shifts were 0.32 V off, where 0.25 was allowed and predicting no change gives 0.44. That supports a large change's direction, and not its size. The other quantities are unchecked. No measured shift was compared for Li. Measured with Sr alone, in other stacks: the most negative of five caps of unknown dose (Kirsch et al., Applied Physics Letters, 2008), whose shifts were 0.25 to 0.6 V in size (Sivasubramani et al., VLSI Symposium 2007).", "limits": "There is no silicon channel, gate metal or fixed charge, and the layer was put at the interface by hand. The potentials have no explicit long-range electrostatics. PET-MAD's energies favour large dipoles more than r²SCAN's do, so it probably exaggerates differences between layers. The slab's free faces can set its gap. The melt's height is fixed by an assumed volume for each oxide, which the added thickness mostly repeats.", "note": "This is one small glass. Its step scatters from glass to glass by 0.6 to 1.2 V, depending on the layer, so only the mean of many is a prediction. A state's shares are as the DFT code divides it among the atoms, and another division would give other shares.", "zero_of_the_shifts": "The blank only adds HfO₂ to HfO₂, which should shift nothing, yet its vacuum step lies 0.26 ± 0.05 V from that of the stack with no layer, for an unknown cause. So the zero of these shifts is unsure by about that much, and those from the blank were mostly more negative than the measured ones.", "threshold_shift_of_all_cells_V": {"mean": -0.884, "standard_error": 0.082, "cells": 128, "mean_from_the_stack_with_no_layer": -0.619}, "r2SCAN": {"vacuum_step_hafnia_less_silica_eV": -1.793, "slab_gap_eV": 3.759, "highest_filled_state_shares": {"O": 0.95, "Si": 0.04, "Hf": 0.0, "Sr": 0.01, "Li": 0.0}, "lowest_empty_state_shares": {"O": 0.44, "Si": 0.0, "Hf": 0.55, "Sr": 0.0, "Li": 0.01}, "threshold_shift_V": 0.702, "largest_force_left_eV_per_angstrom": 0.11, "dopants": {"Li": {"effective_coordination_number": 3.02, "oxygen_bond_angstrom": 1.957, "share_of_its_oxygens_on_Si": 0.38, "share_of_its_oxygens_on_Hf": 0.69}, "Sr": {"effective_coordination_number": 4.99, "oxygen_bond_angstrom": 2.525, "share_of_its_oxygens_on_Si": 0.44, "share_of_its_oxygens_on_Hf": 0.67}}, "Si_O_Si_bridges": 43, "oxygens_on_one_Si": 10, "O_O_bonds": 0}, "structure_from_the_learned_potentials": {"cell_angstrom": [10.5, 10.5, 29.0], "elements": "O O O Si O O Si Si O O O O O O Si O O Si Si O O O Si O O Si Si Si Si O O O Si Si O O O O O O O O O Si O Si O O O O O O Si Si Si O Si O Si O Si O O Si O Si Si O O O O O O O Hf Hf O O O Hf O O O Hf O Hf Hf O O O O Hf O Hf O O Hf O Hf O Hf O O Hf O Hf O O O O O O Hf O O O O Hf Hf Hf O O O O O Hf O Hf O O O Hf Hf Hf O O Hf O Hf O O O O O Sr O Li Sr O Li O Sr O Sr Li O Li O", "tags": "01010100010011000111100111110000001010000111001100110011100000001111001121211112211112222111111121111222212212222111221122211112121121122122112111111111111111", "positions_angstrom": [[1.491, 1.993, 9.075], [2.477, 3.99, 10.625], [9.067, 2.102, 5.569], [6.606, 9.037, 10.874], [9.126, 8.83, 7.726], [5.58, 3.991, 15.477], [10.117, 4.784, 8.45], [3.852, 3.66, 6.738], [1.049, 8.034, 7.793], [5.172, 8.657, 10.255], [8.272, 7.332, 5.726], [5.706, 0.946, 8.296], [7.365, 2.006, 10.178], [0.28, 10.159, 9.202], [5.2, 6.271, 7.352], [8.322, 10.027, 5.531], [3.523, 3.583, 8.298], [0.65, 0.961, 10.065], [2.258, 4.4, 12.152], [0.64, 4.33, 12.46], [9.499, 9.123, 12.132], [2.605, 4.09, 5.825], [10.39, 8.672, 8.729], [1.252, 0.194, 11.496], [9.47, 6.325, 12.109], [8.481, 2.217, 11.37], [10.087, 1.556, 17.512], [9.855, 4.819, 11.601], [1.323, 4.971, 6.2], [8.034, 4.657, 5.922], [4.728, 7.453, 6.346], [4.507, 6.543, 8.8], [7.152, 0.854, 9.047], [3.943, 8.838, 6.642], [2.771, 7.69, 10.454], [4.949, 4.838, 6.648], [10.176, 4.839, 10.03], [9.481, 3.463, 7.746], [6.614, 1.457, 5.85], [8.233, 0.871, 7.828], [0.058, 4.29, 5.46], [7.381, 9.941, 9.798], [3.078, 3.474, 13.203], [3.987, 7.926, 9.432], [1.112, 4.947, 7.828], [1.286, 8.006, 6.181], [9.888, 1.773, 10.66], [3.788, 1.732, 10.372], [4.82, 10.1, 6.216], [6.773, 6.34, 7.613], [8.602, 3.82, 11.795], [10.017, 7.744, 9.987], [9.26, 3.594, 6.129], [5.319, 1.043, 6.705], [2.91, 2.778, 9.585], [1.304, 8.143, 12.538], [0.543, 9.613, 12.541], [9.29, 6.03, 7.811], [9.034, 8.709, 6.102], [0.013, 8.662, 5.452], [8.076, 6.075, 6.729], [2.578, 8.879, 5.792], [1.52, 6.485, 5.703], [8.101, 0.973, 6.205], [1.164, 1.552, 17.785], [2.755, 7.505, 12.08], [9.152, 7.714, 11.338], [2.728, 5.928, 12.459], [3.565, 8.89, 8.221], [4.25, 2.17, 6.309], [3.932, 8.282, 12.786], [8.168, 1.519, 12.754], [6.888, 5.416, 22.841], [7.052, 3.667, 19.516], [4.176, 5.654, 22.941], [1.461, 7.517, 18.013], [8.088, 4.74, 16.032], [0.04, 7.583, 19.469], [9.899, 1.177, 15.92], [4.293, 1.751, 22.981], [8.2, 0.302, 22.983], [6.374, 9.73, 12.291], [2.91, 1.016, 19.673], [6.334, 4.908, 17.177], [0.619, 8.86, 16.696], [6.958, 7.344, 22.155], [1.394, 3.61, 21.372], [5.255, 7.366, 23.374], [10.474, 3.534, 22.96], [5.689, 9.25, 17.782], [9.105, 0.332, 18.083], [8.992, 6.44, 16.483], [8.509, 8.288, 17.526], [7.569, 1.775, 18.778], [8.276, 1.38, 20.657], [0.398, 6.104, 16.886], [9.551, 9.124, 22.776], [6.073, 6.588, 16.059], [3.804, 5.442, 19.222], [4.599, 3.862, 18.146], [9.202, 9.62, 16.159], [8.017, 8.102, 23.548], [8.303, 6.227, 21.01], [9.166, 5.153, 22.535], [5.684, 2.0, 21.548], [4.264, 10.105, 19.153], [2.707, 2.16, 21.899], [4.887, 5.441, 21.126], [6.086, 0.526, 19.542], [2.322, 5.066, 22.378], [2.971, 0.043, 23.14], [8.476, 9.057, 21.066], [6.378, 3.922, 21.393], [5.447, 6.364, 18.523], [3.295, 9.392, 20.831], [2.375, 3.903, 19.54], [10.25, 6.813, 23.021], [4.166, 8.98, 22.61], [2.977, 2.442, 18.211], [4.679, 7.69, 17.038], [4.624, 3.701, 23.455], [5.484, 0.061, 23.101], [8.011, 3.341, 22.439], [7.41, 10.107, 15.211], [8.175, 5.945, 18.322], [8.649, 7.63, 19.423], [9.291, 2.849, 18.085], [9.378, 1.846, 22.318], [4.554, 1.17, 14.672], [0.199, 0.396, 22.928], [2.384, 6.728, 19.862], [4.008, 3.048, 14.9], [6.82, 0.161, 21.475], [5.665, 0.127, 16.176], [2.625, 3.195, 16.261], [2.87, 7.394, 22.836], [1.68, 0.264, 21.407], [0.537, 9.999, 14.085], [1.286, 6.871, 21.629], [5.791, 8.815, 21.208], [0.385, 1.853, 20.852], [0.041, 5.128, 20.952], [0.828, 8.84, 21.744], [3.06, 6.27, 17.352], [6.077, 7.855, 13.896], [3.084, 8.815, 18.003], [0.436, 8.031, 14.542], [4.126, 0.287, 12.107], [4.079, 0.879, 17.405], [1.834, 4.934, 16.574], [4.556, 8.972, 15.479], [2.143, 0.024, 15.925], [7.534, 7.71, 11.155], [8.033, 2.566, 14.934], [7.927, 10.302, 13.168], [6.747, 1.715, 16.938], [9.02, 4.445, 19.167], [9.109, 7.84, 15.033]]}, "structure_after_r2SCAN": {"cell_angstrom": [10.5, 10.5, 29.0], "elements": "O O O Si O O Si Si O O O O O O Si O O Si Si O O O Si O O Si Si Si Si O O O Si Si O O O O O O O O O Si O Si O O O O O O Si Si Si O Si O Si O Si O O Si O Si Si O O O O O O O Hf Hf O O O Hf O O O Hf O Hf Hf O O O O Hf O Hf O O Hf O Hf O Hf O O Hf O Hf O O O O O O Hf O O O O Hf Hf Hf O O O O O Hf O Hf O O O Hf Hf Hf O O Hf O Hf O O O O O Sr O Li Sr O Li O Sr O Sr Li O Li O", "tags": "01010100010011000111100111110000001010000111001100110011100000001111001121211112211112222111111121111222212212222111221122211112121121122122112111111111111111", "positions_angstrom": [[1.491, 1.993, 9.075], [2.417, 4.054, 10.566], [9.067, 2.102, 5.569], [6.58, 9.044, 10.856], [9.126, 8.83, 7.726], [5.406, 4.127, 15.44], [10.117, 4.784, 8.45], [3.852, 3.66, 6.738], [1.049, 8.034, 7.793], [5.157, 8.642, 10.241], [8.272, 7.332, 5.726], [5.706, 0.946, 8.296], [7.355, 2.03, 10.149], [0.272, 10.163, 9.198], [5.2, 6.271, 7.352], [8.322, 10.027, 5.531], [3.523, 3.583, 8.298], [0.634, 0.975, 10.05], [2.203, 4.456, 12.094], [0.598, 4.347, 12.446], [9.457, 9.162, 12.062], [2.605, 4.09, 5.825], [10.39, 8.672, 8.729], [1.234, 0.228, 11.476], [9.439, 6.346, 12.096], [8.462, 2.234, 11.346], [9.854, 1.708, 17.41], [9.817, 4.842, 11.588], [1.323, 4.971, 6.2], [8.034, 4.657, 5.922], [4.728, 7.453, 6.346], [4.507, 6.543, 8.8], [7.152, 0.854, 9.047], [3.943, 8.838, 6.642], [2.727, 7.705, 10.421], [4.949, 4.838, 6.648], [10.159, 4.844, 10.026], [9.481, 3.463, 7.746], [6.614, 1.457, 5.85], [8.233, 0.871, 7.828], [0.058, 4.29, 5.46], [7.374, 9.945, 9.793], [3.04, 3.538, 13.123], [3.97, 7.921, 9.427], [1.112, 4.947, 7.828], [1.286, 8.006, 6.181], [9.869, 1.785, 10.647], [3.762, 1.79, 10.41], [4.82, 10.1, 6.216], [6.773, 6.34, 7.613], [8.57, 3.838, 11.771], [10.009, 7.734, 9.974], [9.26, 3.594, 6.129], [5.319, 1.043, 6.705], [2.887, 2.807, 9.585], [1.25, 8.2, 12.515], [0.484, 9.662, 12.498], [9.29, 6.03, 7.811], [9.034, 8.709, 6.102], [0.013, 8.662, 5.452], [8.076, 6.075, 6.729], [2.578, 8.879, 5.792], [1.52, 6.485, 5.703], [8.101, 0.973, 6.205], [0.932, 1.717, 17.665], [2.69, 7.556, 12.048], [9.123, 7.731, 11.312], [2.644, 5.982, 12.423], [3.565, 8.89, 8.221], [4.25, 2.17, 6.309], [3.872, 8.326, 12.746], [8.109, 1.552, 12.726], [6.62, 5.581, 22.732], [6.801, 3.822, 19.401], [3.908, 5.818, 22.832], [1.22, 7.654, 17.917], [7.879, 4.897, 15.932], [-0.229, 7.755, 19.355], [9.666, 1.297, 15.825], [4.024, 1.915, 22.871], [7.932, 0.466, 22.874], [6.329, 9.758, 12.257], [2.645, 1.175, 19.563], [6.136, 5.07, 17.145], [0.401, 9.003, 16.605], [6.689, 7.508, 22.045], [1.126, 3.774, 21.262], [4.986, 7.531, 23.265], [10.205, 3.698, 22.851], [5.455, 9.381, 17.715], [8.888, 0.484, 18.005], [8.76, 6.591, 16.382], [8.261, 8.436, 17.42], [7.334, 1.926, 18.676], [8.018, 1.541, 20.553], [0.168, 6.258, 16.774], [9.282, 9.288, 22.667], [5.872, 6.733, 16.016], [3.541, 5.592, 19.117], [4.368, 4.015, 18.074], [8.987, 9.763, 16.085], [7.748, 8.266, 23.438], [8.035, 6.391, 20.901], [8.898, 5.318, 22.425], [5.415, 2.164, 21.438], [4.006, 10.263, 19.053], [2.438, 2.324, 21.79], [4.618, 5.605, 21.017], [5.838, 0.691, 19.432], [2.054, 5.23, 22.269], [2.702, 0.207, 23.031], [8.207, 9.222, 20.956], [6.11, 4.086, 21.283], [5.193, 6.523, 18.459], [3.026, 9.563, 20.728], [2.116, 4.061, 19.436], [9.981, 6.978, 22.911], [3.897, 9.145, 22.501], [2.741, 2.603, 18.115], [4.446, 7.832, 16.953], [4.355, 3.865, 23.346], [5.216, 0.226, 22.991], [7.743, 3.505, 22.33], [7.196, 10.213, 15.147], [7.922, 6.093, 18.22], [8.385, 7.796, 19.319], [9.05, 3.004, 17.959], [9.109, 2.01, 22.208], [4.405, 1.281, 14.605], [-0.07, 0.56, 22.819], [2.119, 6.878, 19.759], [3.866, 3.16, 14.859], [6.552, 0.325, 21.366], [5.467, 0.243, 16.112], [2.43, 3.337, 16.158], [2.601, 7.558, 22.727], [1.411, 0.428, 21.298], [0.429, 10.081, 14.026], [1.017, 7.035, 21.52], [5.522, 8.979, 21.098], [0.112, 2.021, 20.742], [-0.235, 5.286, 20.836], [0.559, 9.004, 21.634], [2.814, 6.417, 17.248], [5.986, 7.938, 13.881], [2.843, 8.965, 17.907], [0.274, 8.142, 14.563], [4.087, 0.334, 12.154], [3.865, 1.04, 17.32], [1.614, 5.087, 16.411], [4.36, 9.099, 15.394], [1.945, 0.174, 15.84], [7.507, 7.716, 11.128], [7.833, 2.729, 14.842], [7.848, 10.351, 13.155], [6.534, 1.851, 16.835], [8.786, 4.597, 19.054], [8.905, 7.992, 14.928]]}, "run_times": ["melt and quench of 2 cells with the learned potential PET-MAD, 64 runs (158 atoms): 2,682 to 5,552 s each on 4 vCPUs (AMD EPYC, Intel Xeon).", "r²SCAN relaxation, 128 runs (158 atoms): 75 to 1,528 s each on 16 vCPUs (AMD EPYC, Intel Xeon).", "HSE06 single point, 4 runs (158 atoms): 374 to 922 s each on 16 vCPUs (AMD EPYC, Intel Xeon)."]}